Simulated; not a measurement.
{"formula": "PbY2I2", "space_group": "P-3m1", "property": "Bader charges", "method": {"name": "r²SCAN+rVV10, with Bader's analysis of the density", "program": "our DFT code", "known_error": "In our tests on over 100 crystals, our DFT code's and VASP's mean charges of an element differed by 0.01 e in the median, and by about 0.3 e at most, in perchlorates, where our DFT code's match a calculation with all the electrons."}, "notes": ["A Bader charge is not an oxidation state: in a salt it's usually smaller, and in an alloy it also counts how the atoms share the space.", "Our own script averages the atoms' charges, and gives any maximum of the density on a bond between two like atoms of a non-metal or metalloid to those atoms.", "The values leave out spin–orbit coupling.", "The remaining notes are on the crystal's structure and ground state.", "Without spin–orbit coupling, the gap in r²SCAN+rVV10 of a compound of Pb, Bi or Po can be far wider than the real one, as it is in PbTe and Bi₂Te₃.", "With spin–orbit coupling a gap in r²SCAN+rVV10 is usually too narrow, so it needn't be nearer the real one than the gap without."], "structure": {"cell": {"a": 4.39, "c": 10.664}, "sites": [["Pb", "1a", 0, 0, 0], ["Y", "2d", "1/3", "2/3", 0.1589], ["I", "2d", "1/3", "2/3", 0.6613]], "relaxed_in": "r²SCAN+rVV10", "starting_structure": "a calculated one from the Alexandria database"}, "values": {"mean_charges_e": {"Pb": -2.03, "Y": 1.76, "I": -0.74}, "mean_basin_volumes_Å3": {"Pb": 43.8, "Y": 17.2, "I": 49.4}}, "ground_state": {"method": "r²SCAN+rVV10", "program": "our DFT code", "energy_above_hull_meV_per_atom": 0, "magnetic_order": "none"}, "notes_on_the_results": {"notes": ["The remaining notes are on the crystal's structure and ground state.", "Spin–orbit coupling takes the ground state's density of states at the Fermi level from 0.00 to 0.09 per eV per atom."]}, "run_times": {"this_property": ["Our DFT code, r²SCAN+rVV10 single point with Bader charges (5 atoms, 243 k-points): 12 s on 4 vCPUs (Intel Xeon)."]}}